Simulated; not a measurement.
{"formula": "K4OBr2", "space_group": "I4/mmm", "property": "Seebeck coefficient against doping and temperature", "of": {"carriers": "electrons"}, "method": {"name": "Boltzmann equation at a constant relaxation time, on r²SCAN's bands with spin–orbit coupling and without rVV10", "program": "The DFT code and BoltzTraP2 26.3.1", "known_error": "In our only tests with gaps over 1 eV in r²SCAN, on three oxides and TiCoSb, whose gaps reach 2.2 eV, it fell short of all 14 measured coefficients, typically by a third. Our checks add no k-points between the lines that a note describes, so a value can occasionally be off by several times what they show, above all where many bands cross near an edge, as in a supercell."}, "notes": ["Each mass is that of one parabolic band with as many electrons and the same conductivity or Seebeck coefficient.", "The values without an axis are for grains of all orientations side by side.", "While one sign of carrier conducts, the coefficient depends on how the relaxation time changes with energy, and not on its length. The second set of values has scattering in proportion to the density of states, which in doped crystals missed measurements by more, nearly always falling short, and sometimes had the wrong sign.", "The highest power factor is sought among the dopings of 10¹⁷ to 10²¹ per cm³ that give the coefficient the carriers' own sign, and leave the Fermi level within 0.5 eV of the gap.", "Doping only moves the Fermi level in the static crystal's bands, which is crude at 10²¹ per cm³. Phonon drag and polarons are left out, and whether the crystal can be so doped or so heated isn't calculated.", "The remaining notes are on the crystal's structure and ground state.", "The gap in r²SCAN+rVV10 is typically 20 to 30% too narrow, by our tests."], "caution": "Some of these results are doubtful; see the notes after them.", "structure": {"cell": {"a": 5.092, "c": 16.386}, "sites": [["K", "4c", 0, 0.5, 0], ["K", "4e", 0, 0, 0.1551], ["O", "2a", 0, 0, 0], ["Br", "4e", 0, 0, 0.356]], "relaxed_in": "r²SCAN+rVV10", "starting_structure": "a measured one from the Crystallography Open Database"}, "values": {"net_doping_per_cm3": [1e+18, 1e+19, 1e+20, 1e+21], "seebeck_coefficient_microvolt_per_K": {"300 K": [-382, -193, -59, null], "600 K": [-473, -278, -110, null], "900 K": [-527, -331, -151, null]}, "seebeck_coefficient_with_scattering_by_density_of_states_microvolt_per_K": {"300 K": [-336, -152, -35, null], "600 K": [-423, -230, -72, null], "900 K": [-474, -279, -104, null]}, "seebeck_coefficient_by_axis_microvolt_per_K": {"a": {"300 K": [-382, -194, -60, null], "600 K": [-474, -279, -112, null], "900 K": [-528, -332, -153, null]}, "c": {"300 K": [-381, -193, -58, null], "600 K": [-471, -276, -108, null], "900 K": [-523, -327, -146, null]}}, "conductivity_over_relaxation_time_1e18_per_ohm_m_s": {"300 K": [0.065, 0.65, 6.0, null], "600 K": [0.063, 0.62, 5.9, null], "900 K": [0.06, 0.6, 5.7, null]}, "conductivity_over_relaxation_time_by_axis_1e18_per_ohm_m_s": {"a": {"300 K": [0.069, 0.68, 6.4, null], "600 K": [0.066, 0.66, 6.2, null], "900 K": [0.064, 0.63, 6.1, null]}, "c": {"300 K": [0.059, 0.59, 5.4, null], "600 K": [0.056, 0.56, 5.2, null], "900 K": [0.053, 0.53, 5.0, null]}}, "undoped_seebeck_coefficient_microvolt_per_K": {"900 K": -486}, "undoped_seebeck_coefficient_with_scattering_by_density_of_states_microvolt_per_K": {"900 K": -768}, "undoped_seebeck_coefficient_by_axis_microvolt_per_K": {"a": {"900 K": -376}, "c": {"900 K": -831}}, "undoped_conductivity_over_relaxation_time_1e18_per_ohm_m_s": {"900 K": 0.002}, "undoped_conductivity_over_relaxation_time_by_axis_1e18_per_ohm_m_s": {"a": {"900 K": 0.0023}, "c": {"900 K": 0.0015}}, "undoped_carriers_of_each_sign_per_cm3": {"900 K": 2.8e+16}, "fermi_level_above_the_conduction_band_bottom_eV": {"300 K": [-0.05, 0.02, 0.18, null], "600 K": [-0.16, -0.03, 0.16, null], "900 K": [-0.28, -0.1, 0.14, null]}, "conductivity_mass_in_electron_masses": {"300 K": [0.43, 0.43, 0.47, null], "600 K": [0.45, 0.45, 0.48, null], "900 K": [0.47, 0.47, 0.49, null]}, "seebeck_mass_in_electron_masses": {"300 K": [0.42, 0.42, 0.43, null], "600 K": [0.43, 0.43, 0.44, null], "900 K": [0.43, 0.43, 0.44, null]}, "highest_power_factor_over_relaxation_time_1e10_W_per_m_K2_s": {"300 K": 2.7, "600 K": 7.3, "900 K": 13}, "doping_at_that_power_factor_per_cm3": {"300 K": 2e+19, "600 K": 7e+19, "900 K": 1e+20}, "seebeck_coefficient_at_that_power_factor_microvolt_per_K": {"300 K": -131, "600 K": -134, "900 K": -138}, "gap_of_these_bands_eV": 1.4}, "ground_state": {"method": "r²SCAN+rVV10", "program": "dft", "energy_above_hull_meV_per_atom": 2, "magnetic_order": "none"}, "notes_on_the_results": {"notes": ["The bands have a gap of 1.40 eV, against a gap of 1.41 eV without spin–orbit coupling. Without spin–orbit coupling the ground state has a narrower gap, of 1.31 eV, but these bands' own was kept.", "Within 0.3 eV of their bottom, the conduction bands have minima at Γ (one valley).", "The sums count the calculated bands' states within 1.2 eV of the band edges, with BoltzTraP2's limit on the Fermi function's argument (fd._FD_XMAX) set to 60. For the second set, our script finds the mean squared velocity at each energy in bins of 0.005 meV, on up to eight randomly shifted k-meshes.", "BoltzTraP2 interpolated the bands from 299 k-points that symmetry leaves distinct, and misses further points near the edges by about 1 meV. The crystal's lattice planes lie up to 8.2 Å apart, so each k-point near a band edge was put on a line of 16 across the zone, at right angles to those planes. As a check, the sums were repeated with lines of half as many, and with a Fourier series that is smoother from one line to the next, each time with other random shifts. That changes the given tables of Seebeck coefficients and conductivities by 1% or less, with a coefficient's size taken as at least 86 μV/K and at most 500.", "The undoped values hang on the gap, and the coefficient above all on the assumption that electrons and holes have the same relaxation time. At 900 K they hold only for a perfect crystal, since a real one's defects can outnumber so few carriers. At 300 and 600 K so few carriers cross the gap that they aren't given.", "A null Seebeck coefficient at one doping is where the Fermi level would lie over 0.5 eV beyond the gap, which wasn't calculated."]}, "run_times": {"this_property": ["r²SCAN single point, 2 runs (7 atoms): 6 s (75 k-points) and 9 s (200 k-points) on 4 vCPUs (AMD EPYC).", "r²SCAN single point with band energies, 6 runs (7 atoms, 75 k-points): from 5 s (bands at 6 k-points) to 9 s (bands at 49 k-points) on 4 vCPUs (AMD EPYC), summing to 39 s.", "r²SCAN+SOC single point with band energies, 3 runs (7 atoms, 75 k-points): from 9 s (bands at 27 k-points) to 29 s (bands at 100 k-points) on 16 vCPUs (Intel Xeon), summing to 48 s.", "r²SCAN+SOC single point with band energies (7 atoms, 75 k-points, bands at 161 k-points): 97 s on 4 vCPUs (Intel Xeon).", "BoltzTraP2, band interpolation and Boltzmann transport, 3 runs (7 atoms, 4 bands): from 4 s to 6 s (both of those: 299 irreducible k-points) on 4 vCPUs (AMD EPYC), summing to 15 s.", "BoltzTraP2, band interpolation and search for valleys (7 atoms, 4 bands, 144 irreducible k-points): 3 s on 4 vCPUs (AMD EPYC).", "Together these used 24 vCPU-minutes."]}}